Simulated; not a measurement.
{"formula": "MoCrAl", "space_group": "I4mm", "property": "Bader charges", "method": {"name": "r²SCAN, with Bader's analysis of the density", "program": "our DFT code", "known_error": "In our tests on over 100 crystals, our DFT code's and VASP's mean charges of an element differed by 0.01 e in the median, and by about 0.3 e at most, in perchlorates, where our DFT code's match a calculation with all the electrons."}, "notes": ["A Bader charge is not an oxidation state: in a salt it's usually smaller, and in an alloy it also counts how the atoms share the space.", "Our own script averages the atoms' charges, and gives any maximum of the density on a bond between two like atoms of a non-metal or metalloid to those atoms.", "Electrons between the atoms, as in an electride, count as an atom's unless the density has a maximum there.", "The remaining notes are on the crystal's structure and ground state.", "r²SCAN puts the magnetic metals Cr, Fe and Co too low in energy beside many of their compounds, so one that has been made can seem unstable, most of all where that element is among its competing phases.", "r²SCAN can give a metal moments that are too large, or that the real one lacks, and can choose the wrong order."], "values": {"mean_charges_e": {"Mo": -0.93, "Cr": 0.07, "Al": 0.86}, "mean_basin_volumes_Å3": {"Mo": 19.6, "Cr": 12.9, "Al": 10.4}}, "structure": {"cell": {"a": 3.114, "c": 8.843}, "sites": [["Mo", "2a", 0, 0, 0], ["Cr", "2a", 0, 0, 0.3541], ["Al", "2a", 0, 0, 0.6799]], "relaxed_in": "r²SCAN", "starting_structure": "a calculated one from the Alexandria database"}, "ground_state": {"method": "r²SCAN", "program": "our DFT code", "energy_above_hull_meV_per_atom": 135, "magnetic_order": "antiferromagnetic"}, "run_times": {"this_property": ["Our DFT code, r²SCAN single point with Bader charges (6 atoms, 968 k-points, spin-polarised): 46 s on 4 vCPUs (Intel Xeon)."]}}